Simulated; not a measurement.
{"formula": "NbV2Se4", "space_group": "C2/m", "property": "magnetocrystalline anisotropy and orbital moments", "method": {"name": "r²SCAN with spin–orbit coupling, in the projected form, by second variation, and then self-consistently, without the spins' canting", "program": "dft", "known_error": "Our tests hardly cover such a crystal, and so don't give its error. r²SCAN has no unique form for spins that can tilt. On 60 random magnets with small cells, in the DFT code but with older PAW data and coarser k-meshes, the spin–orbit part in its multicollinear form, which we trust less, differed from the projected form's by a median of 21%, and had the other sign for 6."}, "notes": ["These values belong to the calculated collinear order, which may well not be the real one, and another order would have others.", "In the calculated order, spins are parallel out to 3.18 Å, and opposed in half of the V–V pairs at 3.29 Å and in all of the Nb–Nb pairs at 3.58 Å. The real crystal's pattern can be another.", "With 4d and 5d ions we have set three insulators against measurements, whose sizes are uncertain by a factor of two or three. For SrRu₂O₆ and NaOsO₃ r²SCAN gave the measured easy axis, but a smaller size, by up to about five times, or fifteen with canting left out. For (NH₄)₂ReF₆, with rubidium standing in for its ammonium, it gave about twice the size that a powder's susceptibility suggests, and the other sign.", "The anisotropy is for 0 K, and includes the dipolar energy. We haven't tested the orbital moments against measurements.", "An element's sites are numbered as they come in the structure.", "The remaining notes are on the crystal's structure and ground state.", "r²SCAN can choose the wrong magnetic order, or give one to a crystal that really has none."], "caution": "Some of these results are doubtful; see the notes after them.", "values": {"anisotropy_constant_MJ_per_m3": 0.45, "anisotropy_energy_meV_per_magnetic_atom": 0.13, "easy_axis": "[1 −0.92 0.71]", "hard_axis": "[0.07 1 −0.01]", "direction_is_clear_of_the_known_error": null, "orbital_moments_μB": {"spins along [1 −0.92 0.71]": {"Nb": -0.05, "V": -0.022, "Se1": 0.005}, "spins along [0.07 0.18 1]": {"Nb": -0.035, "V": -0.011, "Se1": 0.004}}}, "structure": {"cell": {"a": 13.747, "b": 3.583, "c": 6.404, "beta": 116.27}, "sites": [["Nb", "2a", 0, 0, 0], ["V", "4i", 0.257, 0, 0.292], ["Se", "4i", 0.118, 0, 0.4512], ["Se", "4i", 0.361, 0, 0.0258]], "relaxed_in": "r²SCAN", "starting_structure": "a calculated one from the Alexandria database"}, "ground_state": {"method": "r²SCAN", "program": "dft", "energy_above_hull_meV_per_atom": 104, "magnetic_order": "antiferromagnetic"}, "notes_on_the_results": {"notes": ["These values may be far off, even in sign, since it is an insulator whose Nb has 1 of one spin's d orbitals, and none of the other's, over 80% full.", "Spin–orbit coupling is added to the collinear state by second variation, and then self-consistently. In r²SCAN the spin moments within atomic spheres are Nb ±1.08, V ±1.97, Se1 ±0.05 μB. The magnetic atoms are taken to be those of Nb and V. Without spin–orbit coupling, and on a rough k-mesh, the gap is about 0.2 eV. With the coupling, the narrowest in the self-consistent runs is 0.22 eV.", "The easiest direction comes out as [1 −0.92 0.71]. Spins along [0.07 0.18 1] cost 0.133 meV per magnetic atom more, and along [0.07 1 −0.01], the hardest, 0.229. The barrier between the first two is K = 0.45 MJ/m³, to within about 0.01 from the k-points and their smearing. In our tests on insulators semilocal functionals have missed by as much as this K, so which direction is easiest is in some doubt. The order has less symmetry than the crystal, and this is for the domain whose spins are reversed by the shortest step along [110] and kept by that along [1 −1 0].", "In meV per magnetic atom, the energy along [0.07 0.18 1] less that along [1 −0.92 0.71] is made of +0.130 from spin–orbit coupling in second variation, −0.002 from making it self-consistent and +0.005 from the dipolar fields between the atoms (without a sample's shape). Half the change in each element's spin–orbit energy is Nb −0.041, V +0.075, Se +0.097. That splits what two elements cause together equally between them, and would add up to the first part if second order were exact.", "Orbital moments are means over a site's atoms, projected on orthogonalised (Löwdin) atomic orbitals, in second variation, and positive where parallel to the atom's spin.", "The dipolar part is summed over the spin density of the run without spin–orbit coupling. It leaves out each atom's field on itself, taking an atom to be all the points that lie nearest to it. With touching spheres as the atoms, it would be +0.003 meV per magnetic atom, in place of +0.005.", "In its projected form, r²SCAN sees the spin density only along the direction that is being tested, so a tilt of the spins away from that direction has no exchange field. Symmetry lets the spins cant when they lie along some of these directions. The projected form leaves out the energy of that canting, which can exceed the whole anisotropy, and reverse its sign. Second variation in the multicollinear form, which includes canting but can also give an ion a false anisotropy, above all one of spin ½, would make the whole energy along [0.07 0.18 1] less that along [1 −0.92 0.71] +0.139 meV per magnetic atom, in place of +0.133.", "The finest k-mesh has 480 points, with a smearing of 0.05 eV. The directions are compared by their free energies at that smearing. The PAW data and the cutoff, of 495 eV, are the defaults of the DFT code.", "The remaining notes are on the crystal's structure and ground state.", "In its magnetic order, a distortion strains the crystal by up to 1.2% and shifts atoms by up to 0.04 Å, which is averaged out in the structure that is given.", "Calculated moments can open a gap as narrow as this crystal's in one that is really a metal, as r²SCAN's do in TaSe₂, though a real gap may also be wider."]}, "run_times": {"this_property": ["r²SCAN single point (14 atoms, 60 k-points, spin-polarised): 8 s on 16 vCPUs (Intel Xeon).", "NumPy and SciPy, dipolar sum over the spin density: 3 s on 16 vCPUs (Intel Xeon).", "r²SCAN single point with force-theorem magnetic anisotropy, continued from the converged state (14 atoms, 60 k-points, 480-point k-mesh for the non-self-consistent bands, spin-polarised): 2.2 min on 16 vCPUs (Intel Xeon).", "r²SCAN+SOC single point, 6 runs (14 atoms, 480 k-points, non-collinear): 4.0 to 9.8 min each on 16 vCPUs (Intel Xeon), summing to 32 min.", "r²SCAN single point with force-theorem magnetic anisotropy (14 atoms, 60 k-points, 480-point k-mesh for the non-self-consistent bands, spin-polarised): 4.4 min on 16 vCPUs (Intel Xeon).", "Together these used 10 vCPU-hours."]}}